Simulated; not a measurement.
{"formula": "PaZrMoO6", "space_group": "P-31c", "property": "magnetocrystalline anisotropy and orbital moments", "method": {"name": "r²SCAN with spin–orbit coupling, in the projected form, self-consistently, without the spins' canting", "program": "our DFT code", "known_error": "On insulators with first-row d³ or high-spin d⁵ ions in our tests, it missed the measured anisotropy by up to 0.35 meV per magnetic atom. On eight of those in our DFT code, second variation missed by up to 0.13 meV, which was half of that crystal's measured value, and gave the wrong sign for one with a tiny anisotropy. r²SCAN has no unique form for spins that can tilt. On 60 random magnets with small cells, in our DFT code but with older PAW data and coarser k-meshes, the spin–orbit part in its multicollinear form, which we trust less, differed from the projected form's by a median of 21%, and had the other sign for 6."}, "notes": ["These values belong to the calculated collinear order, which may well not be the real one, and another order would have others.", "In the calculated order, spins are opposed in all of the Mo–Mo pairs at 4.35 Å and in none at 5.62 Å. The real crystal's pattern can be another.", "With 4d and 5d ions we have set three insulators against measurements, whose sizes are uncertain by a factor of two or three. For SrRu₂O₆ and NaOsO₃ r²SCAN gave the measured easy axis, but a smaller size, by up to about five times, or fifteen with canting left out. For (NH₄)₂ReF₆, with rubidium standing in for its ammonium, it gave about twice the size that a powder's susceptibility suggests, and the other sign.", "The anisotropy is for 0 K, and includes the dipolar energy.", "The remaining notes are on the crystal's structure and ground state.", "Few compounds of Pa have been made, so a missing competing phase is likelier than usual.", "In r²SCAN+U, our DFT code puts Mo₂O₃, of which our lists have no measured sample, 0.2 eV per Mo below a mixture of Mo and MoO₂, with the metal at its fitted energy. VASP, whose U acts on other orbitals, puts it 0.1 eV above. So the energy of a reaction in which trivalent Mo changes its valence is unsure by a few tenths of an eV per Mo, which can bear on the energy above the hull.", "The gap in r²SCAN+U may be too narrow, but a U on Mo or W can also open a gap in a crystal that is really a metal.", "r²SCAN+U can choose the wrong magnetic order, or give one to a crystal that really has none."], "caution": "Some of these results are doubtful; see the notes after them.", "values": {"anisotropy_constant_MJ_per_m3": 0.74, "anisotropy_energy_meV_per_magnetic_atom": 0.55, "easy_axis": "c", "direction_is_clear_of_the_known_error": true}, "structure": {"cell": {"a": 5.62, "c": 8.694}, "sites": [["Pa", "2c", "1/3", "2/3", 0.25], ["Zr", "2d", "2/3", "1/3", 0.25], ["Mo", "2b", 0, 0, 0], ["O", "12i", 0.0107, 0.3401, 0.629]], "relaxed_in": "r²SCAN+U (U = 2.7 eV on Mo)", "starting_structure": "a calculated one from the Alexandria database"}, "ground_state": {"method": "r²SCAN+U", "program": "our DFT code", "energy_above_hull_meV_per_atom": 173, "magnetic_order": "antiferromagnetic"}, "notes_on_the_results": {"notes": ["The anisotropy is from self-consistent runs with spin–orbit coupling, which is too strong in a 5f shell for second variation. In r²SCAN, without the coupling, the spin moments within atomic spheres are Mo ±1.79 μB. This calculation leaves out the U, so its moments and gap differ from the ground state's. Without spin–orbit coupling, and on a rough k-mesh, the gap is about 1.7 eV. With the coupling, the narrowest in the self-consistent runs is 1.62 eV.", "The easy axis is c. Spins at right angles to it, along [1 −1 0], cost 0.55 meV per magnetic atom more, so K = 0.74 MJ/m³.", "None of our tests against measurement had a 5f shell with so small a moment, or none.", "The dipolar part is summed over the spin density of the run without spin–orbit coupling. It leaves out each atom's field on itself, taking an atom to be all the points that lie nearest to it. With touching spheres as the atoms, it would be −0.02 meV per magnetic atom, in place of −0.03.", "In its projected form, r²SCAN sees the spin density only along the direction that is being tested, so a tilt of the spins away from that direction has no exchange field. Symmetry lets the spins cant when they lie along some of these directions. The projected form leaves out the energy of that canting, which can exceed the whole anisotropy, and reverse its sign.", "The finest k-mesh has 144 points, with a smearing of 0.05 eV. The directions are compared by their free energies at that smearing. The PAW data and the cutoff, of 594 eV, are the defaults of our DFT code."]}, "run_times": {"this_property": ["Our DFT code, r²SCAN single point (18 atoms, 48 k-points, spin-polarised): 15 s on 8 vCPUs (Intel Xeon).", "NumPy and SciPy, dipolar sum over the spin density: 13 s on 8 vCPUs (Intel Xeon).", "Our DFT code, r²SCAN+SOC single point, 4 runs (18 atoms, non-collinear): from 38 s (48 k-points) to 5.1 min (144 k-points) on 8 vCPUs (Intel Xeon), summing to 9.8 min.", "Together these used 82 vCPU-minutes."]}}